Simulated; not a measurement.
{"step": "NH2NH* → NHNH* + H*", "face": "ε-TaN(10-11)", "about": "Part of a network of reactions for the thermal atomic layer deposition of TaN on itself. The slab was cut from the crystal at rev-vdW-DF2's lattice (a = 5.210, c = 2.913 Å), and is 9.2 Å thick, with its lowest 58% of atoms held and N outermost. In rev-vdW-DF2 it had the lowest surface energy of 12 endings with the film's own formula, of 4 low-index faces that aren't polar, each in its smallest cell. In rev-vdW-DF2's tests of this slab with Cl, CO and an adatom, a finer k-mesh than the energies' moved an energy of adsorption by up to 0.02 eV (0.7%), a wider cell (where the site was the same) by 0.006 eV (0.3%), and more held layers by 0.03 eV (1.1%), where the percentages are of those energies' mean size. Vibrations are taken on a rigid slab, so by the reduced mass the stretch of a bond to one of its N, other than H's, can be a quarter or more too low. The film is taken to be this form of the crystal, though it may grow in another, or be amorphous.", "method": "Plane-wave PAW DFT in our DFT code. rev-vdW-DF2 made the structures and vibrations, from starts that learned potentials proposed, and r²SCAN+rVV10, optB88-vdW and RPBE are single points on those structures. optB88-vdW is close kin to rev-vdW-DF2, so their agreement shows little, and RPBE has no dispersion, so it binds large fragments too weakly. A star marks what is adsorbed. Each fragment is alone in its cell on a clean face, where a film that grows is crowded and rough. Energies are electronic, with no zero-point energy unless they say so. The slab is Ta48N48, with its lowest 56 atoms held, in a cell of 1.12 nm² by 25 Å, with a dipole correction. Its k-mesh is 2×2 shifted for structures and 3×3 shifted for energies, which are extrapolated from a Gaussian smearing of 0.2 eV. Each energy had a search for lower electronic states. rev-vdW-DF2's also tested for a magnet, and the other methods have spin only where it found one. Wavenumbers are with the slab held still, so by the reduced mass the stretch of a bond to one of its atoms is too low, by up to about half where that atom is much the lighter. Reactants and products are each at their lowest found, and apart, from runs that aren't among those timed here. Atoms count as bonded within 1.22 times the sum of their covalent radii plus 0.1 Å, and hollows of different stacking aren't told apart.", "search": "The learned potential PET-MAD began 18 scans and 40 guesses with the bonds half made, and refined the lowest, which it also tried at 24 other places. Another learned potential climbed from 32 copies of the lowest tops. DFT tried 2 of the lowest paths, and a lower one may exist. Moves between sites and conformers are taken to be faster than the step. One calculator jumped between all these structures, which is the likely cause of any warning on its trajectory's energy.", "known_errors": ["Against 15 barriers of small molecules on Ru, Rh, Ir and NiAl, derived from measurements (three are those of functionals that match molecular beams, one of them RPBE), the mean absolute error was 0.41 eV (46% of the mean size) in rev-vdW-DF2, 0.50 (55%) in r²SCAN+rVV10, 0.35 (39%) in optB88-vdW and 0.16 (18%) in RPBE. On average rev-vdW-DF2 put the 7 from the gas 0.56 eV (77%) too low, the 5 splittings on the surface 0.29 eV (31%) too low and the 3 recombinations 0.28 eV (22%) too high. In rev-vdW-DF2, 29 differences between them of over 0.2 eV (0.87 on average) were 58% off, and 86% had the right sign. So rev-vdW-DF2 missed our pass mark (0.2 eV and 25%, with differences under 50% off and 85% right in sign). RPBE met it. Trends between faces are barely tested. No measured case had a halogen, a precursor or a large ligand, or was on Mo or a silicide.", "A random 162 steps were searched again on PET-MAD alone, about three times as hard and from another seed. In rev-vdW-DF2 its top was over 0.1 eV lower (about 14% of a typical barrier) in 24, and that much higher in 11. Only 10 of the lower ones were converged saddles that lead to the products, and those were at most 0.5 eV lower.", "As a test of the program alone, VASP made r²SCAN+rVV10 single points on the same structures for 1099 steps of smaller fragments without spin. Its barriers differed from our DFT code's by a mean 0.004 eV (0.6% of their mean size), and by at most 0.03."], "outcome": "The top is a saddle that was converged on DFT's forces, with a negative curvature along its mode. DFT relaxations from its two sides gave the structures before and after it. Those could stop at 0.05 eV/Å, so either may be a shelf and no true minimum.", "top_above_the_reactants_eV": {"rev-vdW-DF2": 0.5, "r²SCAN+rVV10": 0.53, "optB88-vdW": 0.56, "RPBE": 0.56, "range": "0.06 eV, 11% of their mean size (0.06 eV without RPBE)"}, "reaction_energy_eV": {"rev-vdW-DF2": -1.62, "r²SCAN+rVV10": -1.73, "optB88-vdW": -1.63, "RPBE": -1.5, "range": "0.23 eV, 14% of their mean size (0.11 eV without RPBE)", "signs": "agree"}, "rates": {"about": "By transition-state theory, at kT/h over the highest in free energy of the top and the two sides, with no tunnelling, diffusion or count of equivalent paths. Where two fragments meet, a constant is per site, and is to be multiplied by both coverages. The adsorbate's atoms vibrate harmonically on a rigid slab, with imaginary modes and those under 50 cm⁻¹ raised to that, which understates the entropy of what is loosely bound.", "°C": [200, 300, 400], "forward": {"rev-vdW-DF2_zero_point_change_to_the_top_eV": -0.17, "rev-vdW-DF2_prefactor_over_the_top_at_300_°C_per_s": "5.1e+12", "log10_rate_constant_per_s": {"rev-vdW-DF2": [9.1, 9.8, 10.2], "r²SCAN+rVV10": [8.8, 9.5, 10.1], "optB88-vdW": [8.5, 9.3, 9.8], "RPBE": [8.5, 9.3, 9.8], "range": [0.6, 0.5, 0.4], "range_without_RPBE": [0.6, 0.5, 0.4]}}, "backward": {"rev-vdW-DF2_zero_point_change_to_the_top_eV": -0.03, "rev-vdW-DF2_prefactor_over_the_top_at_300_°C_per_s": "1.1e+13", "log10_rate_constant_per_s": {"rev-vdW-DF2": [-9.3, -5.3, -2.6], "r²SCAN+rVV10": [-10.7, -6.5, -3.6], "optB88-vdW": [-9.9, -5.9, -3.0], "RPBE": [-8.6, -4.8, -2.1], "range": [2.1, 1.7, 1.5], "range_without_RPBE": [1.4, 1.2, 1.0]}}}, "in_rev-vdW-DF2": {"apart": {"NH2NH*": "N to 2 Ta; N to 1 Ta", "H*": "H to 2 Ta", "NHNH*": "N to 2 Ta (×2)"}, "along_the_path": {"before": {"eV_against_the_top_on_the_structures_mesh": -0.36, "parting_N3–H4_Å": 1.04, "bonded": "N to 2 Ta (×2)"}, "top": {"eV_against_the_top_on_the_structures_mesh": 0.0, "parting_N3–H4_Å": 1.3, "bonded": "N to 2 Ta (×2); H to 1 Ta"}, "after": {"eV_against_the_top_on_the_structures_mesh": -1.07, "parting_N3–H4_Å": 2.63, "bonded": "N to 2 Ta (×2); H to 1 N"}}, "at_the_top": {"bonds_to_the_slab_Å": {"N1–Ta(s)": [2.19, 2.37], "N3–Ta(s)": [2.3, 2.34], "H4–Ta(s)": [2.13]}, "own_bonds_Å": {"N1–H2": 1.02, "N1–N3": 1.46, "N3–H4": 1.3, "N3–H5": 1.03}, "bader_charge_e": -0.57, "bader_charges_e": {"N1": -0.88, "H2": 0.38, "N3": -0.89, "H4": 0.44, "H5": 0.38}, "work_function_eV": {"clean": 4.28, "with_it": 3.7}, "d_band_centre_of_the_bonded_atoms_when_clean_eV": 0.94, "largest_move_of_a_slab_atom_Å": 0.12, "wavenumbers_cm-1": "1413i 220 294 361 431 500 646 719 913 1159 1260 1341 1490 3284 3378", "structure_Å": "N1 0.00 0.00 0.84; H2 -0.32 0.08 1.81; N3 1.42 -0.34 0.76; H4 1.87 -1.56 0.75; H5 1.98 0.17 1.47; Ta(s) -1.36 -1.06 -0.79; Ta(s) 0.79 1.52 -0.51; Ta(s) 2.10 -1.07 -1.31"}}, "run_times": ["a search for a fragment's poses with the learned potential PET-MAD (101 atoms): 239 s on 16 vCPUs (Intel Xeon).", "a search for a step's saddles with the learned potential PET-MAD (101 atoms): 882 s on 16 vCPUs (Intel Xeon).", "rev-vdW-DF2 search for a saddle and its ends in our DFT code, with the learned potential PET-MAD choosing the steps (101 atoms): 678 s on 16 vCPUs (AMD EPYC).", "rev-vdW-DF2 relaxation of a slab in our DFT code (96 atoms): 72 s on 16 vCPUs (AMD EPYC).", "rev-vdW-DF2 single point on a slab in our DFT code, with a search for lower electronic states, 3 runs (96 to 101 atoms): 51 to 1,624 s each on 16 vCPUs (Intel Xeon).", "r²SCAN+rVV10 single point on a slab in our DFT code, with a search for lower electronic states, 2 runs (96 to 101 atoms): 514 to 660 s each on 16 vCPUs (Intel Xeon).", "optB88-vdW single point on a slab in our DFT code, with a search for lower electronic states, 2 runs (96 to 101 atoms): 78 to 118 s each on 16 vCPUs (AMD EPYC, Intel Xeon).", "RPBE single point on a slab in our DFT code, with a search for lower electronic states, 2 runs (96 to 101 atoms): 153 to 438 s each on 16 vCPUs (Intel Xeon).", "searches for saddles and their ends with a learned potential, and not DFT (101 atoms): 32 s on one shared H100.", "rev-vdW-DF2 force constants of an adsorbate by finite differences in our DFT code (101 atoms): 1,318 s on 16 vCPUs (Intel Xeon)."]}